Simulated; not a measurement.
{"formula": "ZnCo2O4", "space_group": "Fd-3m", "property": "the optical frequencies, with the atoms that move in each", "method": {"name": "lattice dynamics at Γ, starting from the crystal as relaxed in revTPSS", "program": "VASP 6.6.1", "run_in": "revTPSS", "as_run": ["VASP calculated the vibrations at Γ from displacements in revTPSS, for the relaxed crystal."], "in_general": "The harmonic frequencies at the zone centre of the primitive cell are calculated in the ground state's own method and magnetic order, for a metal or an insulator. They leave out the longitudinal shift, anharmonicity and the rest of the zone, so they can't show that a crystal is stable. Against 15 or more crystals' measurements, r²SCAN's and HSE06's highest frequency was typically 2 or 3% off, more if soft. Our DFT code gives the force constants, or VASP the forces on displaced atoms, from which our own scripts take them. The scripts impose the crystal's symmetry and the acoustic sum rule, and find the modes."}, "notes": ["VASP calculated the vibrations at Γ from displacements in revTPSS, for the relaxed crystal."], "values": {"lowest_optical_vibration_at_Γ_in_cm⁻¹": 174, "highest_vibration_at_Γ_without_the_longitudinal_shift_in_cm⁻¹": 696}, "structure": {"origin_choice": 2, "cell": {"a": 8.097}, "sites": [["Zn", "8a", 0.125, 0.125, 0.125], ["Co", "16d", 0.5, 0.5, 0.5], ["O", "32e", 0.2645, 0.2645, 0.2645]], "relaxed_in": "revTPSS", "starting_structure": "a calculated one from the Materials Project"}, "notes_on_the_results": {"notes": ["Optical vibrations at Γ in cm⁻¹, each with the element that has the largest share of its kinetic energy: 174 (×3, 94% Zn), 194 (×3, 63% Zn), 233 (×3, 75% Co), 364 (×2, 95% Co), 382 (×3, 82% Co), 455 (×3, 100% O), 469 (99% Co), 481 (×2, 100% O), 518 (×3, 97% O), 520 (×2, 95% O), 524 (×3, 75% O), 578 (×3, 69% O), 613 (×3, 98% O), 649 (×3, 85% O), 677 (99% O), 696 (100% O). In a polar crystal these are the transverse frequencies.", "Each element's frequency in cm⁻¹, if one of its atoms moved in every primitive cell, all in step, with the other atoms held, as a root mean square over sites and directions: Zn 211, Co 376 and O 536. The root mean square of all the frequencies at Γ, with the three acoustic ones as zero, is 460 cm⁻¹."]}, "run_times": {"this_calculation": ["VASP, revTPSS forces in one displaced cell for Γ phonons, 4 runs (14 atoms, 6×6×6 k-mesh): 3.8 to 7.9 min each on 16 vCPUs, summing to 21 min."]}}